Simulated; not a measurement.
{"formula": "PdSnSb", "space_group": "P2_1/c", "property": "relaxed structure and formation energy", "method": {"name": "r²SCAN", "program": "dft", "known_error": "On compounds other than oxides and halides in our tests, it missed measured formation enthalpies by 0.06 eV per atom and volumes by 1.6% on average. Its competing phases and elements may have used any of our builds. Put on one zero, their energies agreed within 0.13 meV per atom in nine of ten, but about one magnetic run in fifty ended in another state."}, "notes": ["A learned potential took the relaxation's first steps, and DFT finished it. No distortion of lower symmetry was looked for, except any that an order of spins or orbitals brings, so the crystal may be unstable against one.", "The values with spin–orbit coupling rest on a further run, with no atom moved. All the others leave it out.", "The hull is built from a list of measured and predicted phases of these elements, in the same method. Most of those were relaxed by a learned potential and then loosely by DFT, which in a few left the potential's cell as it was.", "In our tests the cohesive energies of 22 transition metals missed by 0.4 eV per atom on average, and a compound carries its elements' errors in proportion.", "The states at the Fermi level are averaged over about 0.1 eV.", "The formation energy is relative to fcc Pd (ferromagnetic in r²SCAN, unlike the real metal; the moments lower that metal by about 10 meV per Pd atom), grey Sn and rhombohedral Sb.", "Our list of phases has no other structure of this formula, so none was compared.", "r²SCAN puts grey tin, the reference for Sn, about 0.1 eV per atom too far below white tin, the metal (against the real difference in Mehl et al., arXiv:2010.07168). So a metal's formation energy can be about 0.1 eV too high for each Sn atom, as our fit to measured intermetallics also finds, with a wide scatter. That changes its energy above the hull only where elemental Sn is a competing phase."], "structure": {"cell": {"a": 6.795, "b": 6.755, "c": 6.906, "beta": 119.58}, "sites": [["Pd", "4e", 0.2409, 0.0038, 0.0076], ["Sn", "4e", 0.1577, 0.6424, 0.823], ["Sb", "4e", 0.3422, 0.1317, 0.6936]], "relaxed_in": "r²SCAN", "before_relaxation": {"source": "a guess, made by putting other elements into another crystal's structure, and relaxing or resizing it with learned potentials", "space_group": "P2_1/c", "cell": {"a": 6.757, "b": 6.805, "c": 6.896, "beta": 119.6}, "sites": [["Pd", "4e", 0.2364, 0.0036, 0.0121], ["Sn", "4e", 0.1561, 0.6453, 0.8284], ["Sb", "4e", 0.3405, 0.1318, 0.6973]]}}, "values": {"formation_energy_eV_per_atom": -0.347, "energy_above_hull_meV_per_atom": 0, "cohesive_energy_eV_per_atom": 3.65, "band_gap_eV": 0.0, "states_at_fermi_level_per_eV_per_atom": 0.19, "unenhanced_sommerfeld_coefficient_mJ_per_K2_per_mol_of_atoms": 0.46, "density_g_per_cm3": 8.36, "volume_Å3_per_atom": 22.97, "magnetic_order": "none", "formation_energy_with_spin_orbit_eV_per_atom": -0.344, "band_gap_with_spin_orbit_eV": 0.0, "states_at_fermi_level_with_spin_orbit_per_eV_per_atom": 0.19, "dimensions_of_bonding": 3, "is_polar": false, "nearest_neighbours_Å": {"Pd–Sn": 2.68, "Pd–Sb": 2.7}, "neighbours": {"Pd": "3 Sn (1 at 2.68, 1 at 2.69 and 1 at 2.71 Å), 3 Sb (1 at 2.70, 1 at 2.71 and 1 at 2.72 Å) and 1 Pd at 3.22 Å", "Sn": "3 Pd (1 at 2.68, 1 at 2.69 and 1 at 2.71 Å) and 3 Sb (1 at 2.90, 1 at 3.34 and 1 at 3.46 Å)", "Sb": "3 Pd (1 at 2.70, 1 at 2.71 and 1 at 2.72 Å) and 3 Sn (1 at 2.90, 1 at 3.34 and 1 at 3.46 Å)"}, "shortest_distances_of_other_pairs_Å": {"Sn–Sn": 3.75, "Sb–Sb": 3.8}, "lowest_mixture_of_other_formulas": [{"formula": "PdSn", "space_group": "Pnma", "share_of_atoms": 0.444, "formation_energy_eV_per_atom": -0.503, "structure_is_from": "the Materials Project"}, {"formula": "PdSb2", "space_group": "Pa-3", "share_of_atoms": 0.333, "formation_energy_eV_per_atom": -0.344, "structure_is_from": "the Materials Project"}, {"formula": "SnSb", "space_group": "C2/m", "share_of_atoms": 0.222, "formation_energy_eV_per_atom": -0.019, "structure_is_by_analogy": true}], "energy_above_that_mixture_meV_per_atom": -4}, "notes_on_the_results": {"notes": ["The relaxed crystal is itself among the listed phases, one built by analogy with a form of PtSnSb.", "No lower state came from starting with parallel spins.", "Its electrons could fill whole bands, but these overlap the next by at least 0.76 eV."]}, "run_times": {"relaxation_and_ground_state": ["The learned potential PET-MAD, first guess at the structure, which DFT may not use (12 atoms): 11 s on 4 vCPUs (AMD EPYC).", "r²SCAN single point, 2 runs (12 atoms): 11 s (120 k-points, light settings) and 16 s (32 k-points, spin-polarised) on 4 vCPUs (AMD EPYC).", "r²SCAN single point, 3 runs (12 atoms): from 10 s (120 k-points, spin-polarised, light settings) to 13 s (300 k-points) on 16 vCPUs (AMD EPYC), summing to 33 s.", "r²SCAN relaxation (12 atoms, 144 k-points, 8 steps): 19 s on 16 vCPUs (AMD EPYC).", "r²SCAN single point with band energies, 3 runs (12 atoms, 180 k-points): from 10 s (bands at 17 k-points) to 22 s (bands at 245 k-points) on 16 vCPUs (AMD EPYC), summing to 45 s.", "r²SCAN single point with density of states (12 atoms, 90 k-points, 720-point k-mesh for the density of states): 15 s on 16 vCPUs (AMD EPYC).", "r²SCAN+SOC single point with density of states (12 atoms, 90 k-points, 720-point k-mesh for the density of states): 64 s on 16 vCPUs (AMD EPYC).", "Together these used 49 vCPU-minutes."]}}